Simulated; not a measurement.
{"formula": "Li3RuCl8", "space_group": "C222", "property": "altermagnetism and spin splitting", "method": {"name": "r²SCAN", "program": "dft", "known_error": "Its classing of a given order agreed with a second analysis for all 137 antiferromagnets in our tests, so it is as sure as the calculated order and structure."}, "notes": ["The remaining notes are on the crystal's structure and ground state.", "r²SCAN can choose the wrong magnetic order, or give one to a crystal that really has none."], "caution": "The crystal's structure or ground state is in some doubt; see the notes after the results.", "values": {"is_altermagnet": false, "largest_spin_moment_within_a_sphere_μB": 1.67}, "structure": {"cell": {"a": 7.389, "b": 9.924, "c": 7.392}, "sites": [["Li", "2a", 0, 0, 0], ["Li", "4k", 0.25, 0.25, 0.8112], ["Ru", "2d", 0, 0, 0.5], ["Cl", "4g", 0, 0.2412, 0], ["Cl", "4h", 0, 0.2306, 0.5], ["Cl", "8l", 0.2241, 0.0026, 0.7212]], "relaxed_in": "r²SCAN", "starting_structure": "a calculated one from the Alexandria database"}, "ground_state": {"method": "r²SCAN", "program": "dft", "energy_above_hull_meV_per_atom": 48, "magnetic_order": "antiferromagnetic"}, "notes_on_the_results": {"notes": ["In the calculated order, spins are opposed in all of the Ru–Ru pairs at 6.19 Å and in half at 7.39 Å. The real crystal's pattern can be another.", "It isn't an altermagnet, since a translation takes one spin's atoms to the other's, which makes the two spins' bands the same at every k-point. None of the orders that were searched is one.", "The remaining notes are on the crystal's structure and ground state.", "Without a U, the gap in r²SCAN of a compound with moments on an open d shell can be several times too narrow.", "The ground state leaves out spin–orbit coupling, which is strong on Ru, and can change or remove the moments, and with them the order and any gap."]}}